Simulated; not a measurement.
{"formula": "EuMnOsP2", "space_group": "I-4m2", "property": "electric field gradients and quadrupole couplings", "method": {"name": "r²SCAN", "program": "dft", "known_error": "These runs use the DFT code's usual PAW data, as the ground state did."}, "notes": ["The gradients are for atoms at rest. Vzz is the tensor's principal value of largest size. A coupling is the size of eQVzz/h, for the isotope's tabulated quadrupole moment Q (Stone, IAEA, INDC(NDS)-0833, 2021).", "Spin–orbit coupling is left out, which can move the gradients at and beside Eu and Os. In our tests it moved some heavy elements' by next to nothing, and Bi's in Bi₂Se₃ by over half.", "We haven't compared a gradient at Eu with measurement, so the known error doesn't cover it.", "We haven't compared a gradient at Os with measurement, so the known error doesn't cover it.", "The remaining notes are on the crystal's structure and ground state.", "r²SCAN puts Eu's filled 4f levels too high, which narrows the gap of a compound of divalent Eu or closes it, and its volume can be 5% too small.", "r²SCAN can give a metal moments that are too large, or that the real one lacks, and can choose the wrong order."], "caution": "Some of these results are doubtful; see the notes after them.", "values": {"sites": {"Eu": {"Vzz_1e21_V_per_m2": -5.01, "asymmetry": 0.31, "isotope": "151Eu", "quadrupole_coupling_size_MHz": 109, "highest_NQR_line_MHz": 32.2}, "Mn": {"Vzz_1e21_V_per_m2": 3.44, "asymmetry": 0.19, "isotope": "55Mn", "quadrupole_coupling_size_MHz": 27.5, "highest_NQR_line_MHz": 8.18}, "Os": {"Vzz_1e21_V_per_m2": 9.27, "asymmetry": 0.33, "Vzz_axis": "along c", "isotope": "189Os", "quadrupole_coupling_size_MHz": 193, "highest_NQR_line_MHz": 98.2}, "P": {"Vzz_1e21_V_per_m2": -1.28, "asymmetry": 0.95}}}, "structure": {"cell": {"a": 3.84, "c": 11.81}, "sites": [["Eu", "2a", 0, 0, 0], ["Mn", "2c", 0, 0.5, 0.25], ["Os", "2d", 0, 0.5, 0.75], ["P", "4e", 0, 0, 0.3642]], "relaxed_in": "r²SCAN", "starting_structure": "a calculated one from the Open Quantum Materials Database"}, "ground_state": {"method": "r²SCAN", "program": "dft", "energy_above_hull_meV_per_atom": 51, "magnetic_order": "antiferromagnetic", "kind_of_order_is_decided_in_this_method": false}, "notes_on_the_results": {"notes": ["By Löwdin's projections in the DFT code, Os's d orbitals hold 7.19 electrons, and dxy + dx²−y² − (dxz + dyz)/2 − dz² is −0.09, with z along the axis of Vzz. These counts move charge from anions to cations, so they compare only between sites with like neighbours, and to about 0.03 electron. A positive imbalance makes Vzz more positive, but uneven p orbitals, which aren't counted, often outweigh it.", "At Eu, Mn and P, a coarser mesh of k-points may change the gradient by up to a quarter, or by 0.04 × 10²¹ V/m² where it is small.", "The gradients are those of the magnetic state, whose order, uneven filling of the orbitals or slight distortion can give a site a gradient or an asymmetry that the structure's symmetry forbids. Where it makes a site's atoms differ, the largest is given. Vzz runs from −1.28 to +0.85 at P. An NQR line leaves out the hyperfine field of that order, which would split it.", "Where the asymmetry is near 1, Vzz's sign and axis say little.", "The remaining notes are on the crystal's structure and ground state.", "The crystal's relaxation moved far from the starting structure."]}, "run_times": {"this_property": ["r²SCAN single point with electric field gradients (10 atoms, 2,250 k-points, spin-polarised): 3.9 min on 16 vCPUs (Intel Xeon).", "r²SCAN single point with electric field gradients on a coarser k-mesh as a check (10 atoms, 1,056 k-points, spin-polarised): 2.2 min on 16 vCPUs (Intel Xeon).", "r²SCAN single point (10 atoms, 600 k-points, spin-polarised): 33 s on 16 vCPUs (AMD EPYC).", "Together these used 1.8 vCPU-hours."]}}